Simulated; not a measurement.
{"material": "amorphous Ti₀.₆Sc₀.₄O₁.₃₁N₀.₃₃ on Si", "family": "amorphous insulators on silicon, germanium and other cubic channels", "design": {"channel": "Si", "host": "Ti", "guest": "Sc", "share": 0.4, "nitrogen": 0.2}, "what": "one cell of amorphous Ti₀.₆Sc₀.₄O₁.₃₁N₀.₃₃", "formula": "Sc16Ti24N12O54", "method": "Quenched from the melt with the learned potential PET-MAD, which also gave the vibrations, and relaxed with its cell in r²SCAN (our DFT code). The gap with vibrations is from one snapshot, so its difference from the gap at rest is noisy. A gap is at Γ. It passes over one filled level for every 20 anions, and up to as many empty ones that are spread over fewer than ten atoms. The optical permittivity is from r²SCAN in VASP.", "check_against_measurements": {"summary": "This method failed its check, against internal photoemission from one group on 12 channels and photoemission from seven groups on silicon. Between channels, a change in the insulator's conduction edge over the channel's valence edge was 0.68 eV off (root mean square), where 0.5 was allowed and predicting no change gives 0.70. A change of insulator was 0.69 eV off for electrons, against 0.64, and 0.87 for holes, against 0.92. Without silica, both were about twice as far off as predicting no change. Against internal photoemission, the conduction edges of insulators other than silica lay 0.5 eV too low on silicon, on average, and 0.5 eV too high on germanium. Barriers for holes were 0.7 eV too high on average, and Al₂O₃'s and HfO₂'s on silicon 0.9 to 2.3 eV too high. Nine of the alloy channels weren't compared, SiGe among them. The channel's gap, which the barrier for electrons subtracts, is unchecked, as are the density, the permittivity and the bonds.", "properties": {}}, "caveats": ["By our own rule, a cell is partly crystallised if its cations' strongest Bragg peak is over half a perfect crystal's. Glassy ones have 0.15 to 0.4 of it, and some lie between.", "The hybrid's gaps of these glasses can miss those of real films by about 2 eV either way. Silica's is 9.9 eV against a measured 8.9 (Afanas'ev and Stesmans, 2000)."], "quench_ps": 14.7, "partly_crystallised": false, "density_g_cm3": 3.589, "optical_permittivity_zz": 5.135, "gap_ev": {"r2scan": 2.766, "hse06": 3.71, "dielectric_dependent_pbe0": 4.0, "dielectric_dependent_pbe0_with_vibrations": 4.084}, "cations": {"Sc": {"anions_around": 5.938, "median_bond_angstrom": 2.131}, "Ti": {"anions_around": 5.292, "median_bond_angstrom": 1.921}}, "largest_force_left_ev_angstrom": 0.038, "structure_from_learned_potential": {"lattice_angstrom": [[11.024, 0.0, 0.0], [0.0, 11.024, 0.0], [0.0, 0.0, 11.024]], "sites_fractional": [["Sc", 0.6398, 0.3092, 0.0678], ["O", 0.9976, 0.8029, 0.9233], ["O", 0.4717, 0.7353, 0.7078], ["Sc", 0.1754, 0.2142, 0.951], ["Ti", 0.4907, 0.11, 0.2976], ["O", 0.5277, 0.2399, 0.2011], ["O", 0.9017, 0.9516, 0.1414], ["Ti", 0.5788, 0.8475, 0.0067], ["O", 0.9409, 0.4342, 0.4466], ["O", 0.6355, 0.8244, 0.1611], ["O", 0.0285, 0.4845, 0.9539], ["O", 0.2029, 0.0885, 0.542], ["O", 0.3721, 0.4229, 0.3093], ["N", 0.2648, 0.2145, 0.7863], ["Ti", 0.9624, 0.6216, 0.6475], ["Sc", 0.9307, 0.8831, 0.7536], ["Ti", 0.9693, 0.58, 0.3563], ["O", 0.932, 0.4676, 0.6971], ["Sc", 0.5502, 0.0386, 0.565], ["Ti", 0.3582, 0.3054, 0.1588], ["O", 0.891, 0.9928, 0.3897], ["Sc", 0.3872, 0.5807, 0.9894], ["Ti", 0.9469, 0.3177, 0.3194], ["Ti", 0.3059, 0.3651, 0.7228], ["O", 0.9569, 0.201, 0.5898], ["O", 0.7568, 0.3258, 0.7468], ["O", 0.433, 0.1138, 0.4525], ["Ti", 0.1015, 0.4755, 0.1262], ["N", 0.7133, 0.8342, 0.9073], ["O", 0.9845, 0.2379, 0.9238], ["O", 0.1092, 0.076, 0.0578], ["O", 0.698, 0.148, 0.5791], ["Ti", 0.1384, 0.1762, 0.2262], ["Sc", 0.4436, 0.126, 0.8745], ["O", 0.9845, 0.7766, 0.3277], ["Ti", 0.1492, 0.8887, 0.926], ["O", 0.0203, 0.8234, 0.5721], ["N", 0.1832, 0.3237, 0.1227], ["O", 0.631, 0.4695, 0.189], ["Ti", 0.6013, 0.3729, 0.7803], ["Sc", 0.2381, 0.4898, 0.4385], ["O", 0.8272, 0.9437, 0.6046], ["Sc", 0.8258, 0.3568, 0.5777], ["Ti", 0.4866, 0.7174, 0.5342], ["Ti", 0.8521, 0.8343, 0.0084], ["Ti", 0.2338, 0.6917, 0.1972], ["O", 0.5647, 0.2644, 0.9046], ["Sc", 0.2844, 0.9966, 0.3952], ["N", 0.2017, 0.6065, 0.0533], ["O", 0.4359, 0.4264, 0.0714], ["Ti", 0.1676, 0.7611, 0.5089], ["Ti", 0.4914, 0.5308, 0.2568], ["Sc", 0.7994, 0.0894, 0.2528], ["O", 0.426, 0.9481, 0.254], ["Ti", 0.9207, 0.1158, 0.0189], ["O", 0.4488, 0.0395, 0.7119], ["O", 0.8884, 0.0067, 0.906], ["O", 0.2411, 0.7594, 0.8854], ["O", 0.3208, 0.6363, 0.5366], ["O", 0.7743, 0.412, 0.9982], ["N", 0.2822, 0.5146, 0.83], ["O", 0.2824, 0.9957, 0.9112], ["N", 0.2123, 0.3719, 0.5806], ["N", 0.1455, 0.5712, 0.2774], ["N", 0.5381, 0.633, 0.3857], ["O", 0.0912, 0.6054, 0.4966], ["N", 0.1067, 0.2713, 0.3694], ["O", 0.4952, 0.9952, 0.0048], ["O", 0.4692, 0.3526, 0.6835], ["Ti", 0.7027, 0.6041, 0.4483], ["O", 0.803, 0.5968, 0.3081], ["O", 0.9587, 0.1884, 0.1982], ["Ti", 0.8764, 0.8387, 0.4672], ["Ti", 0.1235, 0.2361, 0.5355], ["O", 0.5017, 0.7155, 0.9485], ["O", 0.8194, 0.2237, 0.3889], ["O", 0.6963, 0.456, 0.5126], ["O", 0.4954, 0.8741, 0.4799], ["O", 0.1161, 0.0169, 0.3107], ["O", 0.7627, 0.1609, 0.0814], ["O", 0.8588, 0.6936, 0.0809], ["O", 0.607, 0.5261, 0.8272], ["O", 0.1698, 0.8504, 0.1239], ["O", 0.872, 0.6581, 0.5024], ["Sc", 0.7958, 0.5376, 0.1355], ["Ti", 0.1395, 0.5926, 0.8888], ["O", 0.227, 0.8135, 0.3637], ["N", 0.6383, 0.0284, 0.3318], ["O", 0.3974, 0.6524, 0.1772], ["N", 0.9509, 0.4537, 0.2108], ["Sc", 0.8916, 0.3851, 0.8661], ["O", 0.8549, 0.7092, 0.7374], ["Sc", 0.3029, 0.6918, 0.7231], ["Sc", 0.6421, 0.6963, 0.7808], ["Ti", 0.0396, 0.8992, 0.2311], ["Sc", 0.2575, 0.0245, 0.7077], ["N", 0.3071, 0.1424, 0.2479], ["O", 0.2603, 0.8499, 0.6168], ["O", 0.3516, 0.1902, 0.0242], ["O", 0.0981, 0.9584, 0.7805], ["Sc", 0.3308, 0.0133, 0.0953], ["O", 0.6453, 0.6841, 0.5915], ["O", 0.7262, 0.8074, 0.4014], ["Ti", 0.5918, 0.8678, 0.3169], ["Ti", 0.8406, 0.097, 0.5249], ["O", 0.1065, 0.6571, 0.729]]}, "structure_after_r2scan": {"lattice_angstrom": [[11.165, -0.049, 0.055], [-0.049, 10.871, -0.242], [0.055, -0.242, 11.062]], "sites_fractional": [["Sc", 0.6425, 0.3061, 0.0722], ["O", 0.0008, 0.8103, 0.9204], ["O", 0.4642, 0.7401, 0.7109], ["Sc", 0.1724, 0.2037, 0.9472], ["Ti", 0.4939, 0.1064, 0.2949], ["O", 0.5235, 0.2357, 0.1973], ["O", 0.8987, 0.9476, 0.1372], ["Ti", 0.5768, 0.8448, 0.0224], ["O", 0.9383, 0.4397, 0.4464], ["O", 0.6342, 0.8078, 0.1714], ["O", 0.0318, 0.4805, 0.9517], ["O", 0.2016, 0.0871, 0.5384], ["O", 0.3737, 0.4253, 0.3099], ["N", 0.2573, 0.2166, 0.7837], ["Ti", 0.9665, 0.6181, 0.6468], ["Sc", 0.9401, 0.8906, 0.7487], ["Ti", 0.9704, 0.5827, 0.3542], ["O", 0.9288, 0.4656, 0.6958], ["Sc", 0.5488, 0.054, 0.5589], ["Ti", 0.3585, 0.3013, 0.1562], ["O", 0.889, 0.9953, 0.3893], ["Sc", 0.3972, 0.5702, 0.9819], ["Ti", 0.9469, 0.32, 0.3197], ["Ti", 0.3084, 0.3611, 0.7204], ["O", 0.9572, 0.2096, 0.5895], ["O", 0.7459, 0.3466, 0.7449], ["O", 0.4306, 0.1201, 0.4478], ["Ti", 0.1014, 0.4711, 0.1221], ["N", 0.7044, 0.8196, 0.9184], ["O", 0.981, 0.2332, 0.9259], ["O", 0.1055, 0.0601, 0.0452], ["O", 0.7026, 0.1577, 0.5787], ["Ti", 0.1377, 0.1785, 0.2273], ["Sc", 0.4496, 0.1136, 0.8787], ["O", 0.9872, 0.7783, 0.3257], ["Ti", 0.1472, 0.8985, 0.9265], ["O", 0.0276, 0.8333, 0.5687], ["N", 0.1825, 0.3189, 0.1206], ["O", 0.6329, 0.4703, 0.1889], ["Ti", 0.593, 0.3713, 0.7942], ["Sc", 0.2366, 0.4861, 0.4359], ["O", 0.8369, 0.9513, 0.6066], ["Sc", 0.8149, 0.3594, 0.5726], ["Ti", 0.4862, 0.7193, 0.5379], ["Ti", 0.8528, 0.8281, 0.0015], ["Ti", 0.2384, 0.6885, 0.1956], ["O", 0.5691, 0.2552, 0.9094], ["Sc", 0.2807, 0.003, 0.3856], ["N", 0.2094, 0.5999, 0.0506], ["O", 0.4382, 0.4216, 0.074], ["Ti", 0.1716, 0.7644, 0.5085], ["Ti", 0.4921, 0.5322, 0.256], ["Sc", 0.7993, 0.0871, 0.2554], ["O", 0.4281, 0.9442, 0.2534], ["Ti", 0.9165, 0.1131, 0.0189], ["O", 0.4491, 0.0466, 0.7066], ["O", 0.8763, 0.0013, 0.9038], ["O", 0.2324, 0.7601, 0.8863], ["O", 0.3235, 0.6345, 0.5333], ["O", 0.7729, 0.4114, 0.994], ["N", 0.2857, 0.5133, 0.8259], ["O", 0.2918, 0.9944, 0.9054], ["N", 0.2166, 0.3709, 0.5787], ["N", 0.1451, 0.5705, 0.2733], ["N", 0.5441, 0.6434, 0.3835], ["O", 0.0931, 0.6076, 0.4948], ["N", 0.1074, 0.2772, 0.3703], ["O", 0.5023, 0.999, 0.014], ["O", 0.4726, 0.3399, 0.6898], ["Ti", 0.7057, 0.6115, 0.4488], ["O", 0.8071, 0.6038, 0.3075], ["O", 0.9623, 0.1828, 0.1977], ["Ti", 0.8827, 0.841, 0.4674], ["Ti", 0.1233, 0.2361, 0.5343], ["O", 0.4832, 0.7296, 0.9518], ["O", 0.8202, 0.2277, 0.3879], ["O", 0.6968, 0.4584, 0.4972], ["O", 0.4994, 0.8774, 0.4873], ["O", 0.1122, 0.0171, 0.3045], ["O", 0.7639, 0.1608, 0.0884], ["O", 0.8705, 0.6898, 0.075], ["O", 0.5686, 0.5274, 0.8524], ["O", 0.1728, 0.8452, 0.1266], ["O", 0.8748, 0.6638, 0.5037], ["Sc", 0.7977, 0.5397, 0.1357], ["Ti", 0.1448, 0.5894, 0.8899], ["O", 0.2327, 0.8166, 0.3668], ["N", 0.6369, 0.0284, 0.3356], ["O", 0.4007, 0.65, 0.1782], ["N", 0.9501, 0.4511, 0.2096], ["Sc", 0.8925, 0.3829, 0.8636], ["O", 0.8696, 0.7172, 0.737], ["Sc", 0.2969, 0.6924, 0.7239], ["Sc", 0.6172, 0.6945, 0.7905], ["Ti", 0.0378, 0.8956, 0.2223], ["Sc", 0.2602, 0.0277, 0.7044], ["N", 0.3038, 0.14, 0.243], ["O", 0.2606, 0.8486, 0.6239], ["O", 0.3488, 0.1866, 0.0203], ["O", 0.1014, 0.9716, 0.7851], ["Sc", 0.3354, 0.009, 0.0935], ["O", 0.6399, 0.6802, 0.5995], ["O", 0.7279, 0.8123, 0.4117], ["Ti", 0.5927, 0.8599, 0.3263], ["Ti", 0.8438, 0.0999, 0.5266], ["O", 0.1081, 0.649, 0.7292]]}, "run_times": ["r²SCAN and HSE06 on the channel's crystal in our DFT code (8 atoms): 26 s on 16 vCPUs (Intel Xeon).", "melt, quench and vibrations of the glass with PET-MAD, 6 runs (106 atoms): 2,267 to 3,290 s each on 4 vCPUs (AMD EPYC).", "r²SCAN relaxation of the glass in our DFT code, 6 runs (106 atoms): 126 to 557 s each on 16 vCPUs (AMD EPYC, Intel Xeon).", "levels of the glass in our DFT code, once with HSE06 and twice with dielectric-dependent PBE0, 6 runs (106 atoms): 236 to 696 s each on 16 vCPUs (AMD EPYC, Intel Xeon).", "melt and quench of the insulator on the channel with PET-MAD, 10 runs (221 atoms): 490 to 2,471 s each on 16 vCPUs (AMD EPYC, Intel Xeon).", "r²SCAN relaxation of the stack in our DFT code, 10 runs (221 atoms): 109 to 397 s each on 16 vCPUs (AMD EPYC, Intel Xeon)."]}